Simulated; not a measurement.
{"formula": "C9H3N3", "space_group": "P2_1", "property": "electric field gradients and quadrupole couplings", "method": {"name": "r²SCAN+rVV10", "program": "dft", "known_error": "In our tests on 74 crystals, 83 quadrupole couplings of various elements lay typically 10% from the measured ones, and within 25% four times in five, though small ones can be far off."}, "notes": ["The gradients are for atoms at rest. Vzz is the tensor's principal value of largest size. A coupling is the size of eQVzz/h, for the isotope's tabulated quadrupole moment Q (Stone, IAEA, INDC(NDS)-0833, 2021). A site's number counts its element's sites in the structure's order.", "Our tests had no ²H, and no ¹⁴N in a molecule. Where water or a CH₃, NH₃ or NH₄ group turns, a measured coupling is an average, and can be far smaller.", "The remaining notes are on the crystal's structure and ground state.", "In a crystal of molecules, the gap in r²SCAN+rVV10 was typically 35 to 45% narrower than by G₀W₀ in our tests."], "values": {"sites": {"C1": {"Vzz_1e21_V_per_m2": 3.79, "asymmetry": 0.35}, "C2": {"Vzz_1e21_V_per_m2": 3.82, "asymmetry": 0.35}, "C3": {"Vzz_1e21_V_per_m2": -1.97, "asymmetry": 0.33}, "C4": {"Vzz_1e21_V_per_m2": -1.96, "asymmetry": 0.33}, "C5": {"Vzz_1e21_V_per_m2": -3.47, "asymmetry": 0.04}, "C6": {"Vzz_1e21_V_per_m2": -1.96, "asymmetry": 0.33}, "C7": {"Vzz_1e21_V_per_m2": 3.82, "asymmetry": 0.34}, "C8": {"Vzz_1e21_V_per_m2": -3.46, "asymmetry": 0.02}, "C9": {"Vzz_1e21_V_per_m2": -3.46, "asymmetry": 0.01}, "H1": {"Vzz_1e21_V_per_m2": 2.73, "asymmetry": 0.08, "isotope": "2H", "quadrupole_coupling_size_MHz": 0.189, "highest_NQR_line_MHz": 0.145}, "H2": {"Vzz_1e21_V_per_m2": 2.71, "asymmetry": 0.07, "isotope": "2H", "quadrupole_coupling_size_MHz": 0.187, "highest_NQR_line_MHz": 0.144}, "H3": {"Vzz_1e21_V_per_m2": 2.66, "asymmetry": 0.07, "isotope": "2H", "quadrupole_coupling_size_MHz": 0.184, "highest_NQR_line_MHz": 0.141}, "N1": {"Vzz_1e21_V_per_m2": -8.21, "asymmetry": 0.06, "Vzz_axis": "towards a neighbouring C", "isotope": "14N", "quadrupole_coupling_size_MHz": 4.06, "highest_NQR_line_MHz": 3.11}, "N2": {"Vzz_1e21_V_per_m2": -8.22, "asymmetry": 0.07, "Vzz_axis": "towards a neighbouring C", "isotope": "14N", "quadrupole_coupling_size_MHz": 4.06, "highest_NQR_line_MHz": 3.12}, "N3": {"Vzz_1e21_V_per_m2": -8.21, "asymmetry": 0.07, "Vzz_axis": "towards a neighbouring C", "isotope": "14N", "quadrupole_coupling_size_MHz": 4.06, "highest_NQR_line_MHz": 3.12}}}, "structure": {"cell": {"a": 3.793, "b": 7.683, "c": 13.15, "beta": 90.04}, "sites": [["C", "2a", 0.0307, 0, 0.339], ["C", "2a", 0.0795, 0.7221, 0.2515], ["C", "2a", 0.0957, 0.2936, 0.832], ["C", "2a", 0.1407, 0.8267, 0.3365], ["C", "2a", 0.1718, 0.1879, 0.9182], ["C", "2a", 0.1441, 0.5682, 0.7456], ["C", "2a", 0.208, 0.4666, 0.8316], ["C", "2a", 0.2716, 0.7425, 0.7438], ["C", "2a", 0.3164, 0.7539, 0.4223], ["H", "2a", 0.0823, 0.0798, 0.405], ["H", "2a", 0.1687, 0.5885, 0.2505], ["H", "2a", 0.348, 0.5199, 0.8963], ["N", "2a", 0.2422, 0.1026, 0.9877], ["N", "2a", 0.3859, 0.8819, 0.7432], ["N", "2a", 0.4601, 0.6936, 0.4914]], "relaxed_in": "r²SCAN+rVV10", "starting_structure": "a measured one from the Crystallography Open Database"}, "ground_state": {"method": "r²SCAN+rVV10", "program": "dft", "energy_above_hull_meV_per_atom": 385, "magnetic_order": "none"}, "notes_on_the_results": {"notes": ["By Löwdin's projections, N1's p orbital along the axis of Vzz holds 1.49 electrons, and the two across it 1.10 each on average; N2's p orbital along the axis of Vzz holds 1.50 electrons, and the two across it 1.10 each on average; N3's p orbital along the axis of Vzz holds 1.50 electrons, and the two across it 1.10 each on average. These counts move charge from anions to cations, so they compare only between sites with like neighbours, and to about 0.03 electron. In our tests such counts followed large changes of a gradient, but not always those of about 10%."]}, "run_times": {"this_property": ["r²SCAN+rVV10 single point with electric field gradients (30 atoms, 112 k-points): 13 s on 16 vCPUs (AMD EPYC).", "r²SCAN+rVV10 single point (30 atoms, 112 k-points): 23 s on 16 vCPUs (AMD EPYC).", "Together these used 9.6 vCPU-minutes."]}}